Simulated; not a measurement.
{"formula": "RuOsP4", "space_group": "P2/m", "property": "Mössbauer parameters", "of": {"nucleus": "99Ru"}, "method": {"name": "r²SCAN", "program": "dft", "known_error": "In our tests its isomer shifts missed 11 measured ones by 0.06 mm/s on average, of a range of 1.9."}, "notes": ["The parameters are for atoms at rest. Velocities are for the γ ray of 89.4 keV. The coupling is eQVzz, for the excited level's tabulated quadrupole moment Q of +231 mb (Stone, IAEA, INDC(NDS)-0833, 2021).", "The isomer shift is against Ru metal, from the density at the nucleus by a straight line that is fitted to the measured shifts of 11 sites. Four of those are complex ions, which we calculated in salts of our own choice. We haven't compared this nucleus's calculated couplings with measured ones.", "Spin–orbit coupling is left out, which can move the gradients at and beside Os. In our tests it moved some heavy elements' by next to nothing, and Bi's in Bi₂Se₃ by over half.", "Where the asymmetry is near 1, the signs and Vzz's axis say little."], "values": {"sites": {"Ru": {"isomer_shift_mm_per_s": -0.25, "quadrupole_coupling_mm_per_s": 1.37, "Vzz_1e21_V_per_m2": 17.6, "asymmetry": 0.83, "Vzz_axis": "along b"}}}, "structure": {"cell": {"a": 5.108, "b": 2.922, "c": 5.906, "beta": 90.06}, "sites": [["Ru", "1a", 0, 0, 0], ["Os", "1h", 0.5, 0.5, 0.5], ["P", "2m", 0.1628, 0, 0.6272], ["P", "2n", 0.3367, 0.5, 0.1264]], "relaxed_in": "r²SCAN", "starting_structure": "a calculated one from the Open Quantum Materials Database"}, "ground_state": {"method": "r²SCAN", "program": "dft", "energy_above_hull_meV_per_atom": 0, "magnetic_order": "none"}, "notes_on_the_results": {"notes": ["By Löwdin's projections, Ru's d orbitals hold 7.40 electrons, and dxy + dx²−y² − (dxz + dyz)/2 − dz² is +0.24, with z along the axis of Vzz. These counts move charge from anions to cations, so they compare only between sites with like neighbours, and to about 0.03 electron. A positive imbalance makes Vzz more positive, but uneven p orbitals, which aren't counted, often outweigh it.", "The remaining notes are on the crystal's structure and ground state.", "At its size, the gap in r²SCAN is typically 20 to 40% too narrow, by our tests, and can be under half the real one."]}, "run_times": {"this_property": ["r²SCAN single point with electric field gradients (6 atoms, 420 k-points): 14 s on 4 vCPUs (Intel Xeon).", "r²SCAN single point (6 atoms, 420 k-points): 13 s on 4 vCPUs (Intel Xeon).", "Together these used 1.8 vCPU-minutes."]}}